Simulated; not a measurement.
{"formula": "La5Cu2Ge", "space_group": "I4/mcm", "property": "electric field gradients and quadrupole couplings", "method": {"name": "r²SCAN", "program": "dft", "known_error": "In our tests on 74 crystals, none a known magnet or with a U, 83 quadrupole couplings lay typically 10% from the measured ones, but small ones can be far off, and in four salts with nearly degenerate d orbitals Fe's Mössbauer splittings were mostly 1.6 to 3 times too large."}, "notes": ["The gradients are for atoms at rest. Vzz is the tensor's principal value of largest size. A coupling is the size of eQVzz/h, for the isotope's tabulated quadrupole moment Q (Stone, IAEA, INDC(NDS)-0833, 2021). A site's number counts its element's sites in the structure's order.", "The gradients are those of the magnetic state, whose order, uneven filling of the orbitals or slight distortion can give a site a gradient or an asymmetry that the structure's symmetry forbids. Where it makes a site's atoms differ, the largest is given. An NQR line leaves out the hyperfine field of that order, which would split it."], "caution": "Some of these results are doubtful; see the notes after them.", "values": {"sites": {"La1": {"Vzz_1e21_V_per_m2": -9.66, "asymmetry": 0.0, "isotope": "139La", "quadrupole_coupling_size_MHz": 48.1, "highest_NQR_line_MHz": 10.3}, "La2": {"Vzz_1e21_V_per_m2": 9.48, "asymmetry": 0.53, "isotope": "139La", "quadrupole_coupling_size_MHz": 47.2, "highest_NQR_line_MHz": 9.82}, "Cu": {"Vzz_1e21_V_per_m2": -3.89, "asymmetry": 0.41, "Vzz_axis": "at right angles to c (towards a neighbouring Cu)", "isotope": "63Cu", "quadrupole_coupling_size_MHz": 20.7, "highest_NQR_line_MHz": 10.6}, "Ge": {"Vzz_1e21_V_per_m2": -5.64, "asymmetry": 0.0, "isotope": "73Ge", "quadrupole_coupling_size_MHz": 26.7, "highest_NQR_line_MHz": 4.45}}}, "structure": {"cell": {"a": 8.25, "c": 13.03}, "sites": [["La", "4c", 0, 0, 0], ["La", "16l", 0.1624, 0.6624, 0.1471], ["Cu", "8h", 0.3786, 0.8786, 0], ["Ge", "4a", 0, 0, 0.25]], "relaxed_in": "r²SCAN", "starting_structure": "a calculated one from the Alexandria database"}, "ground_state": {"method": "r²SCAN", "program": "dft", "energy_above_hull_meV_per_atom": 45, "magnetic_order": "ferromagnetic", "kind_of_order_is_decided_in_this_method": false}, "notes_on_the_results": {"notes": ["By Löwdin's projections, Cu's d orbitals hold 9.67 electrons, and dxy + dx²−y² − (dxz + dyz)/2 − dz² is 0.00, with z along the axis of Vzz. These counts move charge from anions to cations, so they compare only between sites with like neighbours, and to about 0.03 electron. A positive imbalance makes Vzz more positive, but uneven p orbitals, which aren't counted, often outweigh it.", "At La1, La2 and Ge, a coarser mesh of k-points may change the gradient by up to a quarter, or by 0.04 × 10²¹ V/m² where it is small.", "The remaining notes are on the crystal's structure and ground state.", "The magnetic order is undecided, since the lowest states are too close to rank with confidence. DFT often gives a metal weak moments that the real one lacks, so this one's may not be real."]}, "run_times": {"this_property": ["r²SCAN single point with electric field gradients, 2 runs (16 atoms, spin-polarised): 31 s (200 k-points) and 2.5 min (432 k-points) on 16 vCPUs.", "r²SCAN single point (16 atoms, 200 k-points, spin-polarised): 88 s on 16 vCPUs (Intel Xeon).", "Together these used 72 vCPU-minutes."]}}